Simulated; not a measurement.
{"formula": "Sb2SeS2", "space_group": "R-3m", "property": "dielectric response", "method": {"name": "r²SCAN perturbation theory for the field, and r²SCAN+rVV10 finite displacements for the vibrations, at 0 K", "program": "dft", "known_error": "In our tests against measurements, in r²SCAN, electronic permittivities of main-group and closed-shell compounds were typically 4% too high (65 crystals), and static ones over 40 were from 6 to 130% too high, the largest worst (8, mostly measured at room temperature)."}, "notes": ["In our tests on crystals that have gaps under 1.5 eV and no Pb or Bi, the electronic permittivity was up to 40% off.", "The indices and the reflectance, at normal incidence, hold well below the gap and above the vibrations, and the polarisability is by Clausius and Mossotti's relation. A single permittivity is a mean over directions, and the single index and the reflectance follow from the mean electronic permittivity. The principal indices are listed lowest first, and the birefringence is their spread.", "Tensors have x along a and y in the plane of a and b, and a Born tensor is that of the atom at its site's listed position, with a row for each direction of the field.", "The listed frequencies are harmonic, at Γ and transverse, with each degenerate set given once. Stability away from Γ wasn't calculated.", "The values leave out spin–orbit coupling.", "The remaining notes are on the crystal's structure and ground state.", "Without spin–orbit coupling, a narrow gap in r²SCAN+rVV10 of a compound of Sb, Te, Hg or Tl can be too wide as well as too narrow.", "With spin–orbit coupling a gap in r²SCAN+rVV10 is usually too narrow, so it needn't be nearer the real one than the gap without."], "caution": "Some of these results are doubtful; see the notes after them.", "structure": {"cell": {"a": 3.938, "c": 28.288}, "sites": [["Sb", "6c", 0, 0, 0.4013], ["Se", "3a", 0, 0, 0], ["S", "6c", 0, 0, 0.2158]], "relaxed_in": "r²SCAN+rVV10", "starting_structure": "a calculated one from the Open Quantum Materials Database"}, "values": {"static_permittivity": 194, "electronic_permittivity": 17.4, "ionic_permittivity": 176, "refractive_index": 4.17, "principal_refractive_indices": [3.225, 4.564, 4.564], "birefringence": 1.339, "reflectance_below_the_gap": 0.376, "electronic_polarisability_Å3_per_formula_unit": 25.5, "static_permittivity_tensor": [[284, 0, 0], [0, 284, 0], [0, 0, 12.6]], "electronic_permittivity_tensor": [[20.8, 0, 0], [0, 20.8, 0], [0, 0, 10.4]], "born_charges_e": [{"site": "Sb", "mean": 5.65, "tensor": [[7.39, 0, 0], [0, 7.39, 0], [0, 0, 2.17]]}, {"site": "Se", "mean": -3.71, "tensor": [[-4.31, 0, 0], [0, -4.31, 0], [0, 0, -2.52]]}, {"site": "S", "mean": -3.79, "tensor": [[-5.24, 0, 0], [0, -5.24, 0], [0, 0, -0.91]]}], "infrared_active_frequencies_cm-1": [59, 164, 166, 250], "permittivity_that_each_adds": [171, 0.5, 5.03, 0.22], "other_optical_frequencies_cm-1": [54, 105, 193, 280], "highest_polar_longitudinal_frequency_cm-1": 258}, "ground_state": {"method": "r²SCAN+rVV10", "program": "dft", "energy_above_hull_meV_per_atom": 76, "magnetic_order": "none"}, "notes_on_the_results": {"notes": ["The least direct gap is only 0.65 eV in r²SCAN+rVV10, whose gaps are usually too narrow, so the electronic permittivity and the figures that grow with it may be too large. In our tests r²SCAN's ε∞ was 7% above measurement in GaAs, but 29% in Cu₂O, whose band edge has d states.", "Of the 176 that the ions add to the mean permittivity, 171 comes from the vibration at 59 cm⁻¹ (kinetic energy 39% Se, 37% Sb and 24% S). The polar vibrations' mean frequency, weighted by what each adds and taken over inverse squares, is 60 cm⁻¹.", "The lowest optical vibration's kinetic energy is 93% Sb, and the highest one's 77% S and 23% Sb.", "The structure's symmetry forbids piezoelectricity."]}, "run_times": {"this_property": ["r²SCAN+rVV10 finite-difference Γ-point phonons with their ground state, 2 runs (5 atoms): 26 s (392 k-points) and 63 s (1,350 k-points) on 16 vCPUs (AMD EPYC).", "r²SCAN DFPT permittivity and Born charges with their ground state (5 atoms, 392 k-points, further k-points of its own for the field's response): 21 s on 16 vCPUs (AMD EPYC).", "Together these used 29 vCPU-minutes."]}}